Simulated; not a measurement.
{"formula": "Ca3BiP", "space_group": "Pm-3m", "property": "band gap under pressure", "method": {"name": "r²SCAN+rVV10, from cells of slightly less and more volume with the shape and atoms relaxed, at 0 K", "program": "dft", "known_error": "In our tests of r²SCAN on nine mostly stiff crystals without moments, the gap's dE/d ln V was on average 1.0 eV from the measured one and its dE/dP 7 meV per GPa, though a soft crystal's error per GPa can be many times that."}, "notes": ["The remaining notes are on the crystal's structure and ground state.", "The ground state's two gaps alone don't show whether spin–orbit coupling has inverted the bands.", "Without spin–orbit coupling, the gap in r²SCAN+rVV10 of a compound of Pb, Bi or Po can be far wider than the real one, as it is in PbTe and Bi₂Te₃.", "With spin–orbit coupling a gap in r²SCAN+rVV10 is usually too narrow, unless the bands are inverted, so it needn't be nearer the real one than the gap without."], "caution": "Some of these results are doubtful; see the notes after them.", "values": {"gap_slope_with_pressure_meV_per_GPa": 65.5, "gap_slope_with_log_volume_eV": -2.69, "least_direct_gap_slope_with_log_volume_eV": -2.69, "hydrostatic_bulk_modulus_GPa": 41.0}, "structure": {"cell": {"a": 5.386}, "sites": [["Ca", "3c", 0, 0.5, 0.5], ["Bi", "1a", 0, 0, 0], ["P", "1b", 0.5, 0.5, 0.5]], "relaxed_in": "r²SCAN+rVV10", "starting_structure": "a calculated one from the Materials Project"}, "ground_state": {"method": "r²SCAN+rVV10", "program": "dft", "energy_above_hull_meV_per_atom": 81, "band_gap_eV": 0.64, "band_gap_with_spin_orbit_eV": 0.25, "magnetic_order": "none"}, "notes_on_the_results": {"notes": ["With 2% less and more volume (steps of 0.02 in ln V), and the shape and atoms relaxed, the pressure changes by +0.85 and −0.79 GPa, which is a bulk modulus of 41.0 GPa.", "The r²SCAN+rVV10 gap changes by +54 meV when squeezed and by −53 meV when stretched, so dE/d ln V is −2.69 eV and dE/dP is 65.5 meV per GPa.", "The gap stays direct, so the least direct gap has nearly the same slope.", "Spin–orbit coupling more than halves the gap in r²SCAN+rVV10, so these values, which leave it out, may be far off.", "The remaining notes are on the crystal's structure and ground state.", "The crystal lies 81 meV per atom above another structure of this formula, one from OQMD in space group Pnma."]}, "run_times": {"this_property": ["r²SCAN+rVV10 relaxation in a fixed cell, 3 runs (5 atoms, 256 k-points, 1 step): 4 s each on 4 vCPUs (AMD EPYC), summing to 12 s.", "r²SCAN+rVV10 single point with band energies, 3 runs (5 atoms, 128 k-points): from 3 s (bands at 14 k-points) to 4 s (bands at 18 k-points) on 4 vCPUs (AMD EPYC), summing to 11 s.", "Together these used 92 vCPU-seconds."]}}